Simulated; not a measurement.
{"formula": "Mg2InBi2", "space_group": "P4/mbm", "property": "relaxed structure and formation energy", "method": {"name": "r²SCAN+rVV10", "program": "our DFT code"}, "notes": ["A learned potential took the relaxation's first steps, and DFT finished it. No distortion of lower symmetry was looked for, except any that an order of spins or orbitals brings, so the crystal may be unstable against one.", "The hull is built from a list of measured and predicted phases of these elements, in the same method. Most of those were relaxed by a learned potential and then loosely by DFT, which in a few left the potential's cell as it was.", "Without spin–orbit coupling, which lowers free atoms of Tl, Pb, Bi and Po, the cohesive energy is too high.", "The states at the Fermi level are averaged over about 0.1 eV.", "The formation energy is relative to hcp Mg, fcc In and rhombohedral Bi.", "Our list of phases has no other structure of this formula, so none was compared."], "structure": {"cell": {"a": 8.776, "c": 3.498}, "sites": [["Mg", "4g", 0.1314, 0.6314, 0], ["In", "2a", 0, 0, 0], ["Bi", "4h", 0.3346, 0.8346, 0.5]], "relaxed_in": "r²SCAN+rVV10", "before_relaxation": {"source": "a calculated one from the Alexandria database", "space_group": "P4/mbm", "cell": {"a": 8.94, "c": 3.52}, "sites": [["Mg", "4g", 0.1323, 0.6323, 0], ["In", "2a", 0, 0, 0], ["Bi", "4h", 0.3357, 0.8357, 0.5]]}}, "values": {"formation_energy_eV_per_atom": -0.069, "energy_above_hull_meV_per_atom": 148, "cohesive_energy_eV_per_atom": 2.34, "band_gap_eV": 0.0, "states_at_fermi_level_per_eV_per_atom": 0.34, "unenhanced_sommerfeld_coefficient_mJ_per_K2_per_mol_of_atoms": 0.8, "density_g_per_cm3": 7.17, "volume_Å3_per_atom": 26.95, "magnetic_order": "none", "formation_energy_with_spin_orbit_eV_per_atom": -0.053, "band_gap_with_spin_orbit_eV": 0.0, "states_at_fermi_level_with_spin_orbit_per_eV_per_atom": 0.37, "dimensions_of_bonding": 3, "is_polar": false, "nearest_neighbours_Å": {"Mg–Bi": 3.07, "Mg–In": 3.43}, "neighbours": {"Mg": "6 Bi (2 at 3.07 and 4 at 3.15 Å), 3 Mg (1 at 3.26 and 2 at 3.50 Å) and 2 In at 3.43 Å", "In": "4 Mg at 3.43 Å, 2 In at 3.50 Å and 8 Bi at 3.71 Å", "Bi": "6 Mg (2 at 3.07 and 4 at 3.15 Å), 2 Bi at 3.50 Å and 4 In at 3.71 Å"}, "lowest_mixture_of_other_formulas": [{"formula": "Mg3Bi2", "space_group": "P-3m1", "share_of_atoms": 0.667, "formation_energy_eV_per_atom": -0.31, "structure_is_from": "the Materials Project"}, {"formula": "InBi", "space_group": "F-43m", "share_of_atoms": 0.267, "formation_energy_eV_per_atom": -0.04, "structure_is_from": "the Materials Project"}, {"formula": "In", "share_of_atoms": 0.067}], "energy_above_that_mixture_meV_per_atom": 148}, "notes_on_the_results": {"notes": ["The values with spin–orbit coupling rest on a further run, with no atom moved. All the others leave it out. In our tests on six compounds, our DFT code and VASP differed by 0.01 eV per atom on average in the coupling's effect on the formation energy. The coupling's change in the states at the Fermi level is only rough, above all near a band's edge, since its tetrahedra aren't corrected for the bands' curvature.", "The InBi in the mixture lies 13 meV per atom below a measured form, which is in space group P4/nmm (COD 9008957).", "No moments survive from a start with parallel spins."], "on_the_method": {"known_error": "On compounds with a large volume per atom in our tests, it missed measured formation enthalpies by 0.06 eV per atom and volumes by 1.7% on average. Its competing phases and elements may have used any of our builds. Put on one zero, their energies agreed within 0.13 meV per atom in nine of ten, but about one magnetic run in fifty ended in another state."}}, "run_times": {"relaxation_and_ground_state": ["The learned potential PET-MAD, first guess at the structure, which DFT may not use (10 atoms): 25 s on 4 vCPUs (Intel Xeon).", "Our DFT code, r²SCAN+rVV10 single point, 3 runs (10 atoms): from 18 s (112 k-points, spin-polarised, light settings) to 23 s (112 k-points, light settings) on 4 vCPUs (Intel Xeon), summing to 61 s.", "Our DFT code, r²SCAN+rVV10 relaxation, 2 runs (10 atoms): 7 s (350 k-points, 3 steps) and 11 s (126 k-points, 7 steps) on 16 vCPUs (Intel Xeon).", "Our DFT code, r²SCAN+rVV10 single point with band energies (10 atoms, 192 k-points, bands at 109 k-points): 13 s on 16 vCPUs (Intel Xeon).", "Our DFT code, r²SCAN+rVV10 single point with density of states (10 atoms, 108 k-points, 864-point k-mesh for the density of states): 14 s on 16 vCPUs (Intel Xeon).", "Our DFT code, r²SCAN+rVV10+SOC single point with density of states (10 atoms, 108 k-points, 864-point k-mesh for the density of states): 34 s on 16 vCPUs (Intel Xeon).", "Together these used 27 vCPU-minutes."]}}